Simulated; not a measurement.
{"material": "amorphous Ba₀.₈Ge₀.₂O₁.₂ on GaSb", "family": "amorphous insulators on silicon, germanium and other cubic channels", "design": {"channel": "GaSb", "host": "Ba", "guest": "Ge", "share": 0.2, "nitrogen": 0}, "what": "band alignment of amorphous Ba₀.₈Ge₀.₂O₁.₂ and GaSb(001), as the mean of 10 stacks", "method": "A stack is periodic, with two abrupt interfaces on GaSb(001), and has no native oxide, interlayer or hydrogen. No fixed charge is added. Both of the channel's faces end in Ga. The insulator has just enough extra anions to take the electrons of the faces' cut bonds. The insulator was melted and quenched between the faces by the learned potential PET-MAD, with every mass set to 25 u, under restraints that keep the channel whole, its back bonds free of anions, the anions apart and the film unpolarised. Then r²SCAN relaxed it for up to about eight steps at one k-point, with the channel's inner planes held, and lined up the two sides by the potentials at their atoms. The insulator's edges are medians over 6 cells of the glass alone, which PET-MAD quenched and r²SCAN relaxed. They are from PBE0 with 1/ε∞ of exact exchange, in one snapshot of PET-MAD's zero-point and 300 K vibrations. The channel's edges are HSE06's at r²SCAN's lattice, with the valence edge raised as spin–orbit coupling raises r²SCAN's. The code is our DFT code, but for the channel's lattice and spin–orbit shift and the glass's ε∞, which are VASP's. VASP is version 6.6.1, in our patched build r9 for the channel, and our patched build r10 for the permittivity. Stacks and cells of the glass are tested by their structures, with limits of our own, and those that fail are left out of the means. A stack fails if no chain of bonds leads through its insulator, if it holds a molecule of N₂, or if it partly crystallised. A cell of the glass fails for either of the last two reasons, and also counts as partly crystallised if neighbouring cations' bond-order vectors q₆ overlap by over 0.5 on average. One with a bond between two anions is also run in r²SCAN on 2×2×2 k-points, and fails unless it has a gap of at least 0.5 eV there. Any that fail several tests are counted under only one. The method's own check against measurements was made without these tests. In 3 of the 6 cells of the glass that count, the relaxation stopped with a force of over 0.1 eV/Å left. The largest is 0.14 eV/Å. PET-MAD gives forces in two ways, as the gradient of its energy and by a quicker direct prediction, which needn't agree with it. The glass alone was quenched with the gradient. The stacks, and the glasses in the method's own check against measurements, were quenched with the direct forces. On average, the middles of the stacks' films are 90% as dense as the glass. In 1 of the 10 stacks that count, a cation is bonded to only a few of the film's anions, all on one side, and so may be reduced. The optical permittivity is from r²SCAN in VASP.", "check_against_measurements": {"summary": "This method failed its check, against internal photoemission from one group on 12 channels and photoemission from seven groups on silicon. Between channels, a change in the insulator's conduction edge over the channel's valence edge was 0.68 eV off (root mean square), where 0.5 was allowed and predicting no change gives 0.70. A change of insulator was 0.69 eV off for electrons, against 0.64, and 0.87 for holes, against 0.92. Without silica, both were about twice as far off as predicting no change. Against internal photoemission, the conduction edges of insulators other than silica lay 0.5 eV too low on silicon, on average, and 0.5 eV too high on germanium. Barriers for holes were 0.7 eV too high on average, and Al₂O₃'s and HfO₂'s on silicon 0.9 to 2.3 eV too high. Nine of the alloy channels weren't compared, SiGe among them. The channel's gap, which the barrier for electrons subtracts, is unchecked, as are the density, the permittivity and the bonds.", "properties": {}}, "caveats": ["The potential feels no long-range field, and it sets where the ions near the interface end up, and so the interface's dipole. Melting eight pairs again in r²SCAN moved their mean barriers by up to 0.7 eV, and the standard errors leave that out.", "A stack has a gap if r²SCAN gives it over 0.3 eV at its one k-point. The others are averaged in, and the mean is unsound if they are the majority.", "By our own rule, a cell is partly crystallised if its cations' strongest Bragg peak is over half a perfect crystal's. Glassy ones have 0.15 to 0.4 of it, and some lie between.", "The hybrid's gaps of these glasses can miss those of real films by about 2 eV either way. Silica's is 9.9 eV against a measured 8.9 (Afanas'ev and Stesmans, 2000)."], "percent_of_stacks_with_a_gap": 90.0, "channel_gap_ev": 0.516, "values": {"electron_barrier_ev": 1.748, "hole_barrier_ev": 2.43, "insulator_gap_ev": 4.694, "density_g_cm3": 5.059, "optical_permittivity": 3.299}, "standard_errors_of_sampling": {"electron_barrier_ev": 0.126, "hole_barrier_ev": 0.13, "insulator_gap_ev": 0.062, "density_g_cm3": 0.03, "optical_permittivity": 0.019}, "standard_deviation_between_stacks_ev": 0.387, "with_the_glass_edges_from": {"r2scan": {"electron_barrier_ev": 1.133, "hole_barrier_ev": 1.222}, "hse06": {"electron_barrier_ev": 1.359, "hole_barrier_ev": 1.898}, "dielectric_dependent_pbe0_at_rest": {"electron_barrier_ev": 1.831, "hole_barrier_ev": 2.585}}, "tests_of_the_structures": {"stacks": {"calculated": 10, "passed": 10}, "cells_of_the_glass": {"calculated": 6, "passed": 6}}, "definitions": "The barrier for holes is the channel's valence edge less the insulator's, and that for electrons is the insulator's conduction edge less the channel's. By our own rule, the glass's valence edge passes over one filled level for every 20 anions, which in oxides usually puts it 0.2 to 0.7 eV under the highest, and with nitrogen can put it further. Its conduction edge passes over up to as many empty levels that are spread over fewer than ten atoms.", "run_times": ["r²SCAN and HSE06 on the channel's crystal in our DFT code (8 atoms): 64 s on 16 vCPUs (AMD EPYC).", "melt and quench of the insulator on the channel with PET-MAD, 10 runs (243 atoms): 666 to 3,093 s each on 16 vCPUs (AMD EPYC, Intel Xeon).", "r²SCAN relaxation of the stack in our DFT code, 10 runs (243 atoms): 465 to 885 s each on 16 vCPUs (AMD EPYC, Intel Xeon).", "melt, quench and vibrations of the glass with PET-MAD, on its energy's gradient, 6 runs (99 atoms): 2,033 to 2,617 s each on 4 vCPUs (Intel Xeon).", "r²SCAN relaxation of the glass in our DFT code, 6 runs (99 atoms): 360 to 919 s each on 16 vCPUs (AMD EPYC, Intel Xeon).", "levels of the glass in our DFT code, once with HSE06 and twice with dielectric-dependent PBE0, 6 runs (99 atoms): 356 to 671 s each on 16 vCPUs (AMD EPYC, Intel Xeon)."]}